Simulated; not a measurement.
{"material": "amorphous SiO₂/largely crystalline HfO₂ with an oxide layer of 75% Sm and 25% Ta", "family": "dipole layers between amorphous silica and largely crystalline hafnia", "design": {"dopant": "Sm", "codopant": "Ta", "share": 25}, "added_cations_1e14_per_cm2": {"Sm": 5.44, "Ta": 1.81}, "method": "Learned potentials made this structure. NEP89 quenched the two films, and PET-MAD relaxed them, and then, with every mass set to 25 u, melted the middle of the stack at 5000 K, held it at 3200 K for 4.5 ps, cooled it to 1400 K in 9 ps and then to 100 K, and relaxed it. r²SCAN in our DFT code at 500 eV (PAW, Γ point, dipole correction) then relaxed it for up to 12 steps, towards 0.12 eV/Å. Atoms tagged 0 stayed where the potentials put them, and those tagged 2 moved as one body. The undoped stacks' and crystalline oxides' values were calculated beforehand in our DFT code, with the same PAW files. A threshold shift is the vacuum step of a blank, which is the same stack with a layer of HfO₂, less this stack's. The learned potential is poor for open 4f shells, so it melted Y in place of Sm, and only the DFT relaxation tells the two apart. There Sm is trivalent, with its 4f electrons held in the core, so their levels are left out of the gap.", "check_against_measurements": "This method missed its check: for six elements, differences between mean shifts were 0.32 V off, where 0.25 was allowed and predicting no change gives 0.44. That supports a large change's direction, and not its size. The other quantities are unchecked. No measured shift was compared for Sm.", "limits": "There is no silicon channel, gate metal or fixed charge, and the layer was put at the interface by hand. The potentials have no explicit long-range electrostatics. PET-MAD's energies favour large dipoles more than r²SCAN's do, so it probably exaggerates differences between layers. The slab's free faces can set its gap. The melt's height is fixed by an assumed volume for each oxide, which the added thickness mostly repeats.", "note": "This is one small glass. Its step scatters from glass to glass by 0.6 to 1.2 V, depending on the layer, so only the mean of many is a prediction. A state's shares are as our DFT code divides it among the atoms, and another division would give other shares.", "caution": "Some of these results are doubtful; see the notes after them.", "zero_of_the_shifts": "The blank only adds HfO₂ to HfO₂, which should shift nothing, yet its vacuum step lies 0.26 ± 0.05 V from that of the stack with no layer, for an unknown cause. So the zero of these shifts is unsure by about that much, and those from the blank were mostly more negative than the measured ones.", "threshold_shift_of_all_cells_V": {"mean": -0.351, "standard_error": 0.07, "cells": 128, "mean_from_the_stack_with_no_layer": -0.087}, "r2SCAN": {"vacuum_step_hafnia_less_silica_eV": -0.772, "slab_gap_eV": 4.15, "highest_filled_state_shares": {"O": 0.94, "Si": 0.0, "Hf": 0.06, "Ta": 0.0, "Sm": 0.0}, "lowest_empty_state_shares": {"O": 0.57, "Si": 0.11, "Hf": 0.11, "Ta": 0.12, "Sm": 0.1}, "threshold_shift_V": -0.845, "largest_force_left_eV_per_angstrom": 0.106, "dopants": {"Sm": {"effective_coordination_number": 5.22, "oxygen_bond_angstrom": 2.318, "share_of_its_oxygens_on_Si": 0.28, "share_of_its_oxygens_on_Hf": 0.66}, "Ta": {"effective_coordination_number": 4.88, "oxygen_bond_angstrom": 1.928, "share_of_its_oxygens_on_Si": 0.27, "share_of_its_oxygens_on_Hf": 0.45}}, "Si_O_Si_bridges": 44, "oxygens_on_one_Si": 8, "O_O_bonds": 0}, "structure_from_the_learned_potentials": {"cell_angstrom": [10.5, 10.5, 29.0], "elements": "O O O O Si O Si O O O O O Si O O Si Si Si O Si Si O O O Si O Si O O Si O O O Si O O O O O Si Si O O Si O O O O O Si Si O O O O O O Si Si O Si O O O Si Si O O Si O O Si O O Hf Hf O O O O O O O O O Hf Hf O Hf O Hf Hf Hf Hf O O Hf O Hf O O O O O O O O Hf Hf O Hf Hf Hf O O O Hf O O O O O O Hf O Hf O O O O O O Hf Hf O O O Hf O O O O Hf Hf Ta O Sm O O O O O O Ta O O O Sm Sm O Sm Sm O Sm O O", "tags": "1011000011011110101110010000111011011111000100010111010000001110010100101121121211222112121112222122121112122222112222212112111112122121111222121111111111111111111111", "positions_angstrom": [[3.44, 8.163, 10.012], [8.443, 6.073, 7.61], [6.465, 4.642, 12.002], [5.597, 10.433, 11.906], [9.724, 2.888, 8.091], [2.887, 0.908, 7.796], [4.263, 3.494, 6.764], [10.034, 6.24, 5.6], [0.844, 8.948, 9.885], [2.6, 0.075, 10.681], [4.219, 4.968, 6.097], [9.703, 6.461, 10.176], [3.536, 1.844, 9.09], [5.143, 5.97, 9.97], [1.916, 8.699, 12.215], [7.697, 0.242, 5.621], [1.826, 1.356, 11.36], [8.454, 5.959, 5.977], [9.869, 0.186, 14.875], [2.297, 5.715, 12.149], [6.498, 5.814, 10.824], [3.634, 6.554, 7.958], [2.22, 6.694, 5.794], [7.773, 0.85, 11.085], [1.938, 1.7, 6.709], [7.77, 4.581, 5.387], [6.352, 8.117, 5.881], [4.83, 7.526, 5.736], [7.574, 5.121, 9.796], [6.131, 0.492, 10.515], [8.754, 3.091, 11.863], [3.028, 2.708, 6.008], [8.913, 8.886, 8.854], [8.953, 5.548, 9.068], [8.655, 2.882, 6.904], [9.172, 2.0, 9.321], [6.837, 7.236, 11.453], [0.763, 6.125, 12.288], [2.475, 2.379, 10.253], [9.124, 1.828, 10.924], [7.491, 9.409, 8.264], [9.236, 10.458, 5.177], [0.541, 7.594, 7.695], [2.617, 8.187, 13.586], [6.641, 9.567, 5.149], [3.904, 3.24, 8.356], [10.012, 4.357, 8.726], [6.588, 9.768, 9.557], [6.643, 8.289, 7.463], [3.724, 6.6, 9.586], [7.894, 4.235, 12.676], [3.59, 9.332, 14.156], [7.672, 0.173, 7.255], [9.481, 8.116, 12.226], [0.144, 10.117, 7.462], [0.609, 8.67, 5.294], [5.844, 3.1, 6.593], [0.024, 8.908, 8.543], [0.727, 7.261, 6.094], [7.322, 1.73, 5.069], [9.793, 6.618, 11.821], [2.48, 4.242, 12.793], [3.159, 6.706, 13.17], [1.306, 0.767, 5.537], [0.179, 10.134, 5.832], [2.243, 9.017, 10.678], [0.671, 2.4, 7.51], [8.845, 5.544, 12.645], [3.73, 6.478, 6.361], [7.495, 7.1, 5.335], [5.004, 1.345, 9.713], [7.357, 3.101, 5.975], [10.361, 5.138, 20.236], [2.342, 10.241, 17.046], [7.421, 7.082, 23.503], [1.217, 3.611, 19.748], [9.387, 7.366, 15.296], [8.569, 1.832, 23.931], [8.7, 5.126, 16.678], [8.895, 3.583, 22.118], [7.214, 1.45, 19.239], [10.107, 8.997, 20.308], [3.319, 5.328, 23.928], [0.921, 3.579, 21.925], [0.882, 8.831, 23.884], [0.898, 0.048, 19.817], [9.012, 2.036, 18.598], [8.57, 8.83, 23.931], [5.993, 3.382, 19.581], [6.17, 3.584, 21.918], [3.314, 8.771, 18.069], [3.552, 1.477, 17.593], [8.984, 8.742, 18.675], [7.422, 3.582, 23.504], [3.325, 8.835, 23.927], [6.129, 8.833, 23.872], [4.761, 8.834, 22.398], [10.398, 3.589, 18.117], [10.013, 8.832, 22.409], [3.324, 1.832, 23.927], [4.716, 10.464, 18.14], [3.64, 3.582, 22.11], [8.739, 1.99, 16.643], [7.296, 9.032, 19.738], [4.879, 1.819, 20.283], [3.645, 7.082, 22.118], [5.92, 5.334, 16.106], [4.76, 1.834, 22.397], [7.424, 0.08, 23.504], [0.88, 1.833, 23.886], [10.012, 1.833, 22.41], [2.174, 3.58, 23.508], [5.915, 0.038, 19.832], [4.808, 2.729, 13.745], [8.894, 7.085, 22.113], [6.124, 5.333, 23.875], [2.174, 7.082, 23.509], [6.171, 7.08, 21.916], [0.923, 7.085, 21.924], [7.922, 9.144, 16.952], [3.644, 0.085, 22.111], [5.358, 5.286, 20.011], [7.751, 6.802, 18.646], [2.179, 0.081, 23.509], [2.344, 1.436, 12.91], [6.055, 7.23, 19.75], [3.659, 4.151, 15.55], [10.28, 1.893, 20.27], [2.097, 1.715, 19.008], [0.877, 5.336, 23.876], [4.936, 7.368, 18.073], [8.567, 5.335, 23.927], [4.758, 5.331, 22.4], [5.831, 3.428, 15.373], [6.128, 1.835, 23.871], [4.838, 8.798, 20.285], [0.836, 5.319, 15.668], [9.234, 5.342, 18.596], [3.474, 1.465, 15.55], [8.897, 0.082, 22.118], [0.923, 0.081, 21.928], [6.172, 0.081, 21.918], [8.102, 0.174, 15.663], [10.008, 5.335, 22.403], [2.877, 3.072, 14.231], [2.247, 9.162, 19.595], [7.484, 6.866, 16.265], [2.646, 4.535, 18.886], [9.884, 0.109, 18.356], [10.205, 7.214, 17.88], [7.022, 9.711, 14.223], [7.902, 3.874, 19.146], [6.407, 1.48, 15.542], [0.541, 7.056, 16.048], [1.2, 2.576, 15.013], [7.667, 3.759, 14.232], [0.154, 1.325, 11.342], [3.852, 5.471, 17.353], [5.099, 0.434, 14.004], [1.425, 8.227, 14.719], [1.506, 0.198, 14.996], [9.81, 3.626, 15.602], [2.418, 7.251, 17.084], [7.608, 9.035, 12.207], [2.692, 5.789, 10.571], [5.027, 3.074, 17.737]]}, "structure_after_r2SCAN": {"cell_angstrom": [10.5, 10.5, 29.0], "elements": "O O O O Si O Si O O O O O Si O O Si Si Si O Si Si O O O Si O Si O O Si O O O Si O O O O O Si Si O O Si O O O O O Si Si O O O O O O Si Si O Si O O O Si Si O O Si O O Si O O Hf Hf O O O O O O O O O Hf Hf O Hf O Hf Hf Hf Hf O O Hf O Hf O O O O O O O O Hf Hf O Hf Hf Hf O O O Hf O O O O O O Hf O Hf O O O O O O Hf Hf O O O Hf O O O O Hf Hf Ta O Sm O O O O O O Ta O O O Sm Sm O Sm Sm O Sm O O", "tags": "1011000011011110101110010000111011011111000100010111010000001110010100101121121211222112121112222122121112122222112222212112111112122121111222121111111111111111111111", "positions_angstrom": [[3.402, 8.012, 10.069], [8.443, 6.073, 7.61], [6.385, 4.449, 11.856], [5.522, 10.36, 11.786], [9.724, 2.888, 8.091], [2.887, 0.908, 7.796], [4.263, 3.494, 6.764], [10.034, 6.24, 5.6], [0.79, 8.819, 9.92], [2.547, -0.04, 10.508], [4.219, 4.968, 6.097], [9.514, 6.383, 10.208], [3.537, 1.833, 9.062], [5.008, 5.769, 9.965], [1.955, 8.676, 12.24], [7.697, 0.242, 5.621], [1.789, 1.215, 11.239], [8.454, 5.959, 5.977], [9.524, 0.036, 14.394], [2.144, 5.45, 11.972], [6.419, 5.629, 10.703], [3.634, 6.554, 7.958], [2.22, 6.694, 5.794], [7.705, 0.883, 11.028], [1.938, 1.7, 6.709], [7.77, 4.581, 5.387], [6.352, 8.117, 5.881], [4.83, 7.526, 5.736], [7.471, 4.937, 9.645], [6.105, 0.491, 10.465], [8.803, 3.053, 11.81], [3.028, 2.708, 6.008], [8.912, 8.9, 8.865], [8.876, 5.476, 9.05], [8.655, 2.882, 6.904], [9.161, 1.97, 9.281], [6.826, 7.043, 11.302], [0.626, 5.866, 12.193], [2.452, 2.301, 10.215], [9.106, 1.777, 10.873], [7.491, 9.409, 8.264], [9.236, 10.458, 5.177], [0.541, 7.594, 7.695], [2.563, 7.868, 13.533], [6.641, 9.567, 5.149], [3.904, 3.24, 8.356], [10.012, 4.357, 8.726], [6.577, 9.747, 9.539], [6.643, 8.289, 7.463], [3.634, 6.47, 9.568], [7.776, 4.08, 12.596], [3.63, 8.798, 14.258], [7.672, 0.173, 7.255], [9.496, 7.963, 12.276], [0.144, 10.117, 7.462], [0.609, 8.67, 5.294], [5.844, 3.1, 6.593], [0.024, 8.908, 8.543], [0.727, 7.261, 6.094], [7.322, 1.73, 5.069], [9.671, 6.459, 11.846], [2.318, 3.954, 12.54], [3.04, 6.424, 12.958], [1.306, 0.767, 5.537], [0.179, 10.134, 5.832], [2.214, 8.904, 10.674], [0.671, 2.4, 7.51], [8.687, 5.424, 12.701], [3.73, 6.478, 6.361], [7.495, 7.1, 5.335], [5.008, 1.351, 9.647], [7.357, 3.101, 5.975], [10.103, 4.86, 19.905], [2.102, 10.023, 16.838], [7.175, 6.799, 23.152], [0.941, 3.32, 19.443], [9.282, 7.33, 15.144], [8.323, 1.55, 23.58], [8.538, 5.007, 16.319], [8.649, 3.301, 21.767], [6.997, 1.197, 18.947], [9.891, 8.738, 19.99], [3.073, 5.046, 23.578], [0.675, 3.297, 21.574], [0.636, 8.549, 23.533], [0.695, -0.234, 19.474], [8.793, 1.761, 18.296], [8.324, 8.548, 23.58], [5.794, 3.1, 19.268], [5.924, 3.302, 21.568], [3.145, 8.552, 17.81], [3.32, 1.237, 17.392], [8.776, 8.453, 18.392], [7.175, 3.3, 23.154], [3.079, 8.553, 23.576], [5.883, 8.551, 23.521], [4.515, 8.552, 22.047], [10.16, 3.313, 17.783], [9.767, 8.55, 22.058], [3.078, 1.55, 23.576], [4.533, 10.227, 17.805], [3.394, 3.3, 21.759], [8.517, 1.706, 16.363], [7.097, 8.755, 19.481], [4.633, 1.531, 19.915], [3.399, 6.8, 21.767], [5.754, 5.041, 15.876], [4.514, 1.552, 22.047], [7.178, -0.202, 23.153], [0.634, 1.551, 23.535], [9.766, 1.551, 22.059], [1.928, 3.298, 23.157], [5.721, -0.241, 19.494], [4.63, 2.509, 13.573], [8.647, 6.803, 21.762], [5.878, 5.05, 23.524], [1.928, 6.8, 23.158], [5.925, 6.798, 21.566], [0.677, 6.802, 21.573], [7.668, 8.966, 16.759], [3.398, -0.198, 21.76], [5.132, 5.029, 19.558], [7.557, 6.563, 18.336], [1.933, -0.201, 23.159], [2.321, 1.14, 12.777], [5.869, 6.99, 19.406], [3.456, 3.946, 15.34], [10.032, 1.606, 19.946], [1.846, 1.44, 18.772], [0.63, 5.054, 23.525], [4.84, 7.216, 17.692], [8.321, 5.052, 23.577], [4.512, 5.049, 22.049], [5.612, 3.153, 15.231], [5.882, 1.552, 23.52], [4.6, 8.531, 19.917], [0.679, 5.074, 15.397], [8.993, 5.085, 18.245], [3.271, 1.269, 15.378], [8.651, -0.2, 21.768], [0.677, -0.201, 21.578], [5.926, -0.201, 21.567], [7.872, -0.079, 15.42], [9.762, 5.053, 22.053], [2.725, 2.85, 14.045], [2.053, 8.889, 19.33], [7.194, 6.785, 15.842], [2.456, 4.138, 18.652], [9.694, -0.172, 18.016], [10.05, 6.931, 17.703], [6.796, 9.278, 14.112], [7.671, 3.607, 18.782], [6.232, 1.185, 15.328], [0.385, 6.784, 15.881], [1.026, 2.303, 14.738], [7.453, 3.479, 14.064], [0.118, 1.207, 11.258], [3.719, 5.225, 17.204], [4.851, 0.128, 13.88], [1.286, 7.92, 14.544], [1.202, -0.064, 14.701], [9.597, 3.362, 15.27], [2.214, 7.019, 16.9], [7.593, 8.924, 12.059], [2.507, 5.625, 10.394], [4.868, 2.8, 17.41]]}, "notes_on_the_results": {"known_limit": "Where our DFT code holds a lanthanide's 4f shell in the core, it uses pslibrary's PAW files with an added f projector. That projector was set by agreement with VASP, so a repeat in VASP isn't wholly independent. "}, "run_times": ["melt and quench of 2 cells with the learned potential PET-MAD, 64 runs (166 atoms): 3,091 to 5,809 s each on 4 vCPUs (AMD EPYC, Intel Xeon).", "r²SCAN relaxation in our DFT code, 128 runs (166 atoms): 147 to 1,119 s each on 16 vCPUs (AMD EPYC, Intel Xeon).", "HSE06 single point in our DFT code, 4 runs (166 atoms): 480 to 665 s each on 16 vCPUs (AMD EPYC)."]}